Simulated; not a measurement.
{"formula": "Sr3Fe2PtO9", "space_group": "P-3m1", "property": "relaxed structure and formation energy", "method": {"name": "r²SCAN+U (U = 2.5 eV on Fe)", "program": "our DFT code", "known_error": "On oxides and halides with a U in our tests, it missed measured formation enthalpies by 0.03 eV per atom and volumes by 1% on average. Its competing phases and elements may have used any of our builds. Put on one zero, their energies agreed within 0.13 meV per atom in nine of ten, but about one magnetic run in fifty ended in another state."}, "notes": ["A learned potential took the relaxation's first steps, and DFT finished it. No distortion of lower symmetry was looked for, except any that an order of spins or orbitals brings, so the crystal may be unstable against one.", "The values with spin–orbit coupling rest on a further run, with no atom moved and the spins started along c. All the others leave it out. In our tests on six compounds, our DFT code and VASP differed by 0.01 eV per atom on average in the coupling's effect on the formation energy.", "The hull is built from a list of measured and predicted phases of these elements, in the same method. Most of those were relaxed by a learned potential and then loosely by DFT, which in a few left the potential's cell as it was.", "The energies of the metals with a U, and of O₂, F₂ and Cl₂, each have a shift that is fitted to measured formation enthalpies.", "The states at the Fermi level are averaged over about 0.1 eV.", "A label such as Sr1 counts that element's sites, in the structure's order.", "The formation energy is relative to fcc Sr (ferromagnetic in r²SCAN, unlike the real metal; the moments lower that metal by about 8 meV per Sr atom), Fe's fitted energy, fcc Pt and O₂'s fitted energy.", "Our list of phases has no other structure of this formula, so none was compared.", "The magnetic orders were compared without spin–orbit coupling, which is strong on Pt, and can change which is lowest.", "r²SCAN+U can choose the wrong magnetic order, or give one to a crystal that really has none."], "caution": "Some of these results are doubtful; see the notes after them.", "values": {"formation_energy_eV_per_atom": -2.073, "energy_above_hull_meV_per_atom": 24, "band_gap_eV": 0.0, "states_at_fermi_level_per_eV_per_atom": 0.36, "unenhanced_sommerfeld_coefficient_mJ_per_K2_per_mol_of_atoms": 0.85, "density_g_per_cm3": 6.6, "volume_Å3_per_atom": 11.97, "magnetic_order": "ferromagnetic", "kind_of_order_is_decided_in_this_method": false, "net_moment_μB_per_formula_unit": 9.81, "formation_energy_with_spin_orbit_eV_per_atom": -2.085, "band_gap_with_spin_orbit_eV": 0.0, "states_at_fermi_level_with_spin_orbit_per_eV_per_atom": 0.37, "dimensions_of_bonding": 3, "is_polar": false, "nearest_neighbours_Å": {"Fe–O": 1.93, "Pt–O": 1.97, "Sr–O": 2.76}, "neighbours": {"Sr1": "12 O (6 at 2.76 and 6 at 2.77 Å) [SrO₁₂ cuboctahedron]", "Sr2": "12 O (9 at 2.76 and 3 at 2.78 Å) [SrO₁₂ cuboctahedron]", "Fe": "6 O (3 at 1.93 and 3 at 1.97 Å) [FeO₆ octahedron]", "Pt": "6 O at 1.97 Å [PtO₆ octahedron]", "O1": "2 Fe at 1.93 Å (180° apart) and 4 Sr at 2.76 Å", "O2": "1 Pt at 1.97 Å, 1 Fe at 1.97 Å (Pt–O–Fe 179°) and 4 Sr (2 at 2.76, 1 at 2.77 and 1 at 2.78 Å)"}, "shortest_distances_of_other_pairs_Å": {"Sr–Fe": 3.34, "Sr–Pt": 3.39, "Fe–Fe": 3.86, "Sr–Sr": 3.9, "Fe–Pt": 3.94}, "lowest_mixture_of_other_formulas": [{"formula": "Sr2FePtO6", "space_group": "P2_1/c", "share_of_atoms": 0.667, "formation_energy_eV_per_atom": -2.027, "structure_is_from": "Alexandria"}, {"formula": "SrFeO3", "space_group": "Pm-3m", "share_of_atoms": 0.333, "formation_energy_eV_per_atom": -2.236, "structure_is_from": "the Materials Project"}], "energy_above_that_mixture_meV_per_atom": 24}, "structure": {"cell": {"a": 5.523, "c": 6.797}, "sites": [["Sr", "1a", 0, 0, 0], ["Sr", "2d", "1/3", "2/3", 0.3313], ["Fe", "2d", "1/3", "2/3", 0.8394], ["Pt", "1b", 0, 0, 0.5], ["O", "3e", 0.5, 0, 0], ["O", "6i", 0.1675, 0.8325, 0.6679]], "relaxed_in": "r²SCAN+U (U = 2.5 eV on Fe)", "before_relaxation": {"source": "a calculated one from the Alexandria database", "space_group": "P-3m1", "cell": {"a": 5.608, "c": 6.906}, "sites": [["Sr", "1a", 0, 0, 0], ["Sr", "2d", "1/3", "2/3", 0.3279], ["Fe", "2d", "1/3", "2/3", 0.8409], ["Pt", "1b", 0, 0, 0.5], ["O", "3e", 0.5, 0, 0], ["O", "6i", 0.1669, 0.8331, 0.666]]}}, "notes_on_the_results": {"notes": ["Through its 12 O, Sr1 shares faces with 6 Sr, 6 Fe and 2 Pt, and corners with 12 Sr. Through its 12 O, Sr2 shares faces with 6 Sr, 5 Fe and 3 Pt, and corners with 12 Sr. Through its 6 O, Fe shares faces with 8 Sr, and corners with 3 Fe (Fe–O–Fe 180°) and 3 Pt. Through its 6 O, Pt shares faces with 8 Sr, and corners with 6 Fe.", "The magnetic order is undecided, since the lowest states are too close to rank with confidence.", "Occupations of the d shells' natural orbitals, out of 1 for each spin, with U = 2.5 eV on Fe: Fe, majority 1.00 × 3, 0.92 × 2 and minority 0.24 × 2, 0.16 × 3.", "The electrons with a U may settle in several states, and this is the lowest that a search found in this cell.", "Its Fermi level lies about 0.7 eV below a gap of about 0.6 eV, with 2 holes between them for every 15 atoms.", "The crystal comes out as a metal with its U, which suits insulators: a U favours moments, and an order of charges or orbitals that would open a gap can be missed."]}, "run_times": {"relaxation_and_ground_state": ["The learned potential PET-OMat, first guess at the structure, which DFT may not use (15 atoms): 10 s on 4 vCPUs (AMD EPYC).", "Our DFT code, r²SCAN+U single point, 9 runs (15 atoms): from 8 s (36 k-points, spin-polarised, light settings) to 22 s (144 k-points, spin-polarised, light settings) on 4 vCPUs (AMD EPYC), summing to 2.1 min.", "Our DFT code, r²SCAN+U single point, 16 runs (spin-polarised): from 10 s (15 atoms, 135 k-points, light settings) to 71 s (60 atoms, 96 k-points, light settings) on 16 vCPUs, summing to 5.2 min.", "Our DFT code, r²SCAN+U search for the lowest filling of the orbitals, 2 runs (15 atoms, 18 k-points, spin-polarised, light settings): 11 to 22 s each on 4 vCPUs (AMD EPYC).", "Our DFT code, r²SCAN+U relaxation, 3 runs (spin-polarised): from 21 s (15 atoms, 288 k-points, 6 steps) to 36 s (30 atoms, 144 k-points, 8 steps) on 16 vCPUs (AMD EPYC), summing to 91 s.", "Our DFT code, r²SCAN+U single point (15 atoms, 144 k-points, spin-polarised, light settings): 18 s on 4 vCPUs (AMD EPYC).", "Our DFT code, r²SCAN+U single point with band energies, 2 runs (15 atoms, 486 k-points, spin-polarised): 19 s (bands at 23 k-points) and 25 s (bands at 131 k-points) on 16 vCPUs.", "Our DFT code, r²SCAN+U single point with density of states (15 atoms, 135 k-points, 1,080-point k-mesh for the density of states, spin-polarised): 21 s on 16 vCPUs (AMD EPYC).", "Our DFT code, r²SCAN+U+SOC single point with density of states (15 atoms, 135 k-points, 1,080-point k-mesh for the density of states): 2.0 min on 16 vCPUs (AMD EPYC).", "Together these used 2.8 vCPU-hours."]}}